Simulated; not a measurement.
{"property": "segregation of a dopant, solute or vacancy to a planar fault", "host": "Ru", "host_structure": "hcp", "fault": "I1 stacking fault on (0 0 0 1)", "guest": "Co on a site of Ru", "series": ["Guests on sites of Ru at the I1 stacking fault on (0 0 0 1) in hcp Ru"], "definition": "A segregation energy is that of the cell with the guest at a site, less that with it at the reference, 10.7 Å from the fault's middle. A negative one means that the fault binds the guest.", "method": "r²SCAN, with plane waves and PAW, in a fixed periodic cell of 132 sites, in which the faults lie 23 Å apart and the guest 9.4 Å from its images. The learned potential PET-MAD, which knows no charge, relaxed 15 starts, with the guest or its neighbours pushed off each site. r²SCAN relaxed every atom, from each ideal site, keeping each start's symmetry. The plane waves faded out smoothly about a cutoff of 510 eV, with Gaussian smearing of 0.2 eV, and energies are taken to zero width. It was relaxed on 4×4×1 k-points, and its energy is on 7×7×2. The DFT code's search for lower electronic states ran on each final structure, on the coarser mesh, and included magnetic ones. PBEsol and RPBE repeated the main sites as single points on r²SCAN's structures, at 390 and 390 eV. The structures were scaled by 0.996 for PBEsol and 1.011 for RPBE, which brings the pure host to that functional's own volume. There is no spin–orbit coupling, and no vibration or temperature. Neighbours are listed out to 3.22 Å, or to 1.22 times the nearest one's distance if that is more.", "known_errors": "No segregation energy has been checked directly. The changes that they imply in an intrinsic fault's energy missed their check against four measured alloys of Cu and Ag, with 5 to 10% of solute: all fell, as measured, but the median error was 75% (8 mJ/m²), and the three of Cu fell too far. Wider or longer cells, or denser k-meshes, moved the energies of ten substitutional solutes in nonmagnetic elemental metals by 0.005 eV (5%) on average, and at most by 0.02. Larger cells weren't tried in compounds. A search with three times the starts and no symmetry changed one of 13 cases drawn at random, none of them an interstitial, by over 0.01 eV. That was Ni in TiN, by 0.06, which can leave its site in several directions. A metal's expansion is an estimate, corrected by the finer mesh's stress and a guessed stiffness, and can differ by 0.05 Å from its relaxed structure's.", "doubts": ["Some of these results are doubtful; see the notes after them."], "segregation_energy_on_the_site_nearest_the_fault's_middle_eV": {"r2SCAN": -0.081, "PBEsol": -0.032, "RPBE": -0.052}, "agreement": "The methods agree on the sign. They span 0.049, or 89% of their mean size.", "sites": [{"height_ang": 0.0, "segregation_energy_eV": {"r2SCAN": -0.081, "PBEsol": -0.032, "RPBE": -0.052}, "r2SCAN": {"without_the_guest": {"stacking": "cubic", "neighbours_ang": "6 Ru at 2.673, 6 Ru at 2.704", "bader_charge_e": -0.01}, "neighbours_ang": "4 Ru at 2.648, 2 Ru at 2.654, 6 Ru at 2.710", "move_off_the_site_ang": 0.0, "bader_charge_e": 0.21, "moment_muB": 1.71, "segregation_on_the_coarser_mesh_eV": -0.063}}, {"height_ang": -2.17, "segregation_energy_eV": {"r2SCAN": -0.068, "PBEsol": -0.042, "RPBE": -0.046}, "r2SCAN": {"without_the_guest": {"stacking": "hexagonal", "neighbours_ang": "3 Ru at 2.622, 3 Ru at 2.673, 6 Ru at 2.704", "bader_charge_e": 0.0}, "neighbours_ang": "3 Ru at 2.610, 3 Ru at 2.672, 6 Ru at 2.691", "move_off_the_site_ang": 0.01, "bader_charge_e": 0.21, "moment_muB": 1.65, "segregation_on_the_coarser_mesh_eV": -0.057}}, {"height_ang": -4.28, "segregation_energy_eV": {"r2SCAN": 0.021}, "r2SCAN": {"without_the_guest": {"stacking": "hexagonal", "neighbours_ang": "3 Ru at 2.622, 3 Ru at 2.643, 6 Ru at 2.704", "bader_charge_e": 0.01}, "neighbours_ang": "3 Ru at 2.603, 3 Ru at 2.625, 6 Ru at 2.692", "move_off_the_site_ang": 0.01, "bader_charge_e": 0.19, "moment_muB": 1.54, "segregation_on_the_coarser_mesh_eV": 0.013}}, {"height_ang": -8.55, "segregation_energy_eV": {"r2SCAN": -0.022}, "r2SCAN": {"without_the_guest": {"stacking": "hexagonal", "neighbours_ang": "3 Ru at 2.641, 3 Ru at 2.649, 6 Ru at 2.704", "bader_charge_e": 0.0}, "neighbours_ang": "1 Ru at 2.620, 3 Ru at 2.629, 2 Ru at 2.634, 6 Ru at 2.694", "move_off_the_site_ang": 0.01, "bader_charge_e": 0.2, "moment_muB": 1.58, "segregation_on_the_coarser_mesh_eV": -0.029}}, {"height_ang": -10.68, "role": "the reference", "stands_at_eV": 0.0, "r2SCAN": {"without_the_guest": {"stacking": "hexagonal", "neighbours_ang": "6 Ru at 2.640, 6 Ru at 2.704", "bader_charge_e": 0.0}, "neighbours_ang": "3 Ru at 2.620, 3 Ru at 2.627, 6 Ru at 2.693", "move_off_the_site_ang": 0.0, "bader_charge_e": 0.19, "moment_muB": 1.57}}], "change_in_the_fault's_energy_for_each_percent_of_those_sites_mJ_per_m2": {"about": "It's an estimate for dilute guests spread at random, with no segregation. One part sums the energies on the 5 atomic planes of Ru nearest the fault, and is uncertain by about 2.8, from the reference alone. The other is from the fault's own stress, as each per cent changes the lattice by −0.056%, taken as alike along all axes.", "r2SCAN": -5.2, "its_parts": {"from_the_sites": -4.4, "from_the_lattice": -0.8}}, "relaxation_volume_at_the_reference_from_the_cell's_pressure_r2SCAN_ang3": -2.3, "clean_fault_r2SCAN": {"energy_mJ_per_m2": 353, "expansion_along_the_normal_ang": 0.04, "volume_for_each_site_ang3": 13.52}, "perfect_crystal_r2SCAN": {"space_group": "P6_3/mmc (194)", "unstrained_cell_to_which_the_indices_refer": {"a_ang": 2.704, "b_ang": 2.704, "c_ang": 4.263, "alpha": 90.0, "beta": 90.0, "gamma": 120.0}, "bulk_modulus_at_fixed_shape_and_sites_GPa": 338}, "structures_r2SCAN": {"about": "The atoms are those nearest the guest, in Å from it, with z along the fault's normal.", "cell_ang": [[8.113, -4.684, 0.0], [0.0, 9.368, 0.0], [-1.352, 0.781, 23.483]], "at_a_height_of_0.0_ang": ["Co 0.000 0.000 0.000", "Ru 0.005 1.541 -2.154", "Ru 1.332 0.775 2.154", "Ru -1.332 -0.775 -2.154", "Ru -0.005 -1.541 2.154", "Ru -1.342 0.775 2.155", "Ru 1.342 -0.775 -2.155", "Ru 2.709 0.001 0.001", "Ru 1.354 -2.346 0.001", "Ru -2.709 -0.001 -0.001", "Ru -1.354 2.346 -0.001", "Ru 1.356 2.349 0.000", "Ru -1.356 -2.349 0.000", "Ru 2.697 -1.557 2.165", "Ru -2.697 1.557 -2.165", "Ru -0.004 3.123 2.165", "Ru 2.707 1.558 -2.165", "Ru -2.707 -1.558 2.165", "Ru 0.004 -3.123 -2.165", "Ru 0.007 -0.004 -4.272", "Ru -0.007 0.004 4.272", "Ru 1.347 -3.901 2.170", "Ru -1.347 3.901 -2.170", "Ru 2.710 -3.126 -2.170", "Ru 4.062 -0.784 -2.170", "Ru -4.062 0.784 2.170", "Ru -2.710 3.126 2.170", "Ru -4.056 -2.342 0.000", "Ru 0.000 4.684 0.000", "Ru -4.056 2.342 0.000"], "at_the_reference": ["Co 0.000 0.000 0.000", "Ru -1.329 0.768 2.122", "Ru 1.332 0.774 -2.119", "Ru -0.004 -1.541 -2.119", "Ru -1.341 0.774 -2.120", "Ru 1.343 0.768 2.124", "Ru 0.006 -1.547 2.124", "Ru 1.344 2.333 0.002", "Ru 2.693 -0.003 0.002", "Ru -1.349 -2.331 0.002", "Ru 1.349 -2.331 0.002", "Ru -2.693 -0.003 0.001", "Ru -1.344 2.334 0.001", "Ru 2.699 -1.558 -2.122", "Ru -2.697 -1.564 2.126", "Ru 0.006 3.118 2.126", "Ru -2.707 -1.558 -2.122", "Ru -0.004 3.124 -2.122", "Ru 2.710 -1.564 2.126", "Ru -0.009 0.005 -4.249", "Ru 0.005 -0.003 4.263", "Ru -4.051 0.777 2.126", "Ru -2.699 3.119 2.126", "Ru 4.053 0.783 -2.123", "Ru 1.348 -3.902 -2.123", "Ru -2.710 3.126 -2.123", "Ru 1.359 -3.907 2.127", "Ru -4.056 2.342 0.002", "Ru -4.056 -2.342 0.002", "Ru 0.000 4.684 0.002"]}, "notes_on_the_results": {"doubts": ["The two farthest sites differ by 0.022 eV, or 27% of the largest energy near the fault, so the reference is that uncertain.", "In PBEsol the largest moments at the main sites are 0, 0 and 0 μB, unlike r²SCAN's, so its energies are of another magnetic state.", "In RPBE the largest moments at the main sites are 0.49, 0.95 and 0.81 μB, unlike r²SCAN's, so its energies are of another magnetic state."]}, "run_times": ["r²SCAN relaxation of the perfect crystal, in the DFT code (2 atoms): 19 s on 8 vCPUs (AMD EPYC).", "r²SCAN relaxation of a fault, with single points of it and of the perfect crystal, in the DFT code (11 atoms): 214 s on 16 vCPUs (AMD EPYC).", "a search of a guest's sites and forms on the learned potential PET-MAD (132 atoms): 63 s on 16 vCPUs (AMD EPYC).", "r²SCAN runs of the wide cell without a guest, in the DFT code, 2 runs (132 atoms): 159 to 324 s each on 16 vCPUs (AMD EPYC).", "r²SCAN relaxation and single point of a guest at one site, in the DFT code, 4 runs (132 atoms): 1,336 to 2,405 s each on 32 vCPUs (AMD EPYC).", "r²SCAN relaxation and single point of a guest at one site, in the DFT code (132 atoms): 3,122 s on 16 vCPUs (AMD EPYC).", "PBEsol search for the perfect crystal's volume, in the DFT code (2 atoms): 7 s on 8 vCPUs (AMD EPYC).", "PBEsol single points on r²SCAN's structures, in the DFT code, 2 runs (132 atoms): 1,059 to 1,093 s each on 32 vCPUs (AMD EPYC).", "PBEsol single points on r²SCAN's structures, in the DFT code (132 atoms): 1,263 s on 16 vCPUs (AMD EPYC).", "RPBE search for the perfect crystal's volume, in the DFT code (2 atoms): 9 s on 8 vCPUs (AMD EPYC).", "RPBE single points on r²SCAN's structures, in the DFT code, 2 runs (132 atoms): 1,006 to 1,230 s each on 32 vCPUs (AMD EPYC).", "RPBE single points on r²SCAN's structures, in the DFT code (132 atoms): 1,248 s on 16 vCPUs (AMD EPYC)."]}